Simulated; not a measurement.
{"formula": "Bi3CrO7", "space_group": "C222_1", "property": "electronic permittivity and Born charges", "method": {"name": "HSE06 perturbation theory, with the ions held, on the structure from r²SCAN+U (U = 1 eV on Cr), in its magnetic order and averaged over that order's domains", "program": "dft", "known_error": "In our tests of HSE06 on 15 magnetic insulators, beside four in which it gave no value or didn't finish, the electronic permittivity was typically 6% from the measured one, and no crystal's mean error was much over 10%, except in two compounds of Eu, whose values were 20 and 51% too high."}, "notes": ["The indices and the reflectance, at normal incidence, hold well below the gap and above the vibrations, and the polarisability is by Clausius and Mossotti's relation. A single permittivity is a mean over directions, and the single index and the reflectance follow from the mean electronic permittivity. The principal indices are listed lowest first, and the birefringence is their spread.", "Tensors have x along a and y in the plane of a and b, and a Born tensor is that of the atom at its site's listed position, with a row for each direction of the field. An element's sites are numbered in the structure's order.", "The structure's stability wasn't tested in HSE06.", "The values leave out spin–orbit coupling.", "The remaining notes are on the crystal's structure and ground state.", "r²SCAN+U can choose the wrong magnetic order, or give one to a crystal that really has none."], "caution": "Some of these results are doubtful; see the notes after them.", "values": {"electronic_permittivity": 13.5, "refractive_index": 3.68, "principal_refractive_indices": [3.355, 3.594, 4.051], "birefringence": 0.697, "reflectance_below_the_gap": 0.328, "electronic_polarisability_Å3_per_formula_unit": 28.6, "electronic_permittivity_tensor": [[16.4, 0, 0], [0, 11.3, 0], [0, 0, 12.9]], "born_charges_e": [{"site": "Bi1", "mean": 4.89, "tensor": [[4.14, 0, 0], [0, 5.36, -1.82], [0, 0.16, 5.16]]}, {"site": "Bi2", "mean": 5.41, "tensor": [[5.62, 0.05, -0.1], [0.47, 4.67, -0.51], [-0.23, 0.12, 5.93]]}, {"site": "Cr", "mean": 1.21, "tensor": [[1.05, 0, 0], [0, 1.05, -0.05], [0, -2.36, 1.52]]}, {"site": "O1", "mean": -3.01, "tensor": [[-3.75, 0, 0.42], [0, -1.91, 0], [-0.05, 0, -3.38]]}, {"site": "O2", "mean": -0.71, "tensor": [[-0.56, 0, 1.03], [0, 0.77, 0], [0.62, 0, -2.33]]}, {"site": "O3", "mean": -3.55, "tensor": [[-2.95, 0, 0.59], [0, -4.92, 0], [0.64, 0, -2.77]]}, {"site": "O4", "mean": -2.15, "tensor": [[-1.89, 0.09, -0.62], [0.72, -1.99, 1.2], [-1.13, 1.24, -2.57]]}, {"site": "O5", "mean": -2.67, "tensor": [[-2.69, -0.04, 0.39], [0.27, -2.85, -1.1], [0.49, -0.51, -2.47]]}]}, "structure": {"cell": {"a": 7.691, "b": 10.467, "c": 7.369}, "sites": [["Bi", "4a", 0.0431, 0, 0], ["Bi", "8c", 0.232, 0.2688, 0.7603], ["Cr", "4a", 0.5035, 0, 0], ["O", "4b", 0, 0.1425, 0.25], ["O", "4b", 0, 0.5567, 0.25], ["O", "4b", 0, 0.8562, 0.25], ["O", "8c", 0.1789, 0.3702, 0.0391], ["O", "8c", 0.1985, 0.3797, 0.4648]], "relaxed_in": "r²SCAN+U (U = 1 eV on Cr)", "starting_structure": "a calculated one from the Alexandria database"}, "ground_state": {"method": "r²SCAN+U", "program": "dft", "energy_above_hull_meV_per_atom": 119, "magnetic_order": "antiferromagnetic"}, "notes_on_the_results": {"notes": ["Where the gap without exact exchange is narrow or closed, as it is here, HSE06's electronic permittivity can be far off. In our test on PbS, as HSE06 relaxed it, it was 24% too low.", "The remaining notes are on the crystal's structure and ground state.", "In its magnetic order, a distortion shifts atoms by up to 0.06 Å, which is averaged out in the structure that is given.", "The ground state's band edges weren't searched for again with spin–orbit coupling, so its gap with that may be too wide.", "In our tests on oxides of tetravalent or pentavalent Cr, so narrow a gap in r²SCAN with a U was typically a quarter of HSE06's. So it may be several times too narrow, though the only one that we could set against measurement was too wide."]}, "run_times": {"this_property": ["HSE06 single point (44 atoms, 16 k-points, spin-polarised): 45 min on 16 vCPUs (Intel Xeon).", "HSE06 DFPT permittivity and Born charges with their ground state (44 atoms, 16 k-points, further k-points of its own for the field's response, spin-polarised): 2.8 h on 32 vCPUs (AMD EPYC).", "Together these used 100 vCPU-hours."]}}